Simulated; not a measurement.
{"step": "Pt(MeCp)* + O* → Pt* + cyclo[C(CH3)(O)CHCHCHCH]*", "abbreviations": {"MeCp": "methylcyclopentadienyl, C6H7"}, "face": "Pt(111)", "about": "Part of a network of reactions for the thermal atomic layer deposition of Pt on itself. The slab was cut from the crystal at rev-vdW-DF2's lattice (a = 3.954 Å), and is 6.8 Å thick, with its lowest 50% of atoms held. In rev-vdW-DF2's tests of this slab with Cl, CO and an adatom, a finer k-mesh than the energies' moved an energy of adsorption by up to 0.02 eV (1.5%), a wider cell (where the site was the same) by 0.03 eV (1.7%), and more held layers by 0.04 eV (2.7%), where the percentages are of those energies' mean size.", "method": "Plane-wave PAW DFT in our DFT code. rev-vdW-DF2 made the structures and vibrations, from starts that learned potentials proposed, and r²SCAN+rVV10, optB88-vdW and RPBE are single points on those structures. optB88-vdW is close kin to rev-vdW-DF2, so their agreement shows little, and RPBE has no dispersion, so it binds large fragments too weakly. A star marks what is adsorbed. Each fragment is alone in its cell on a clean face, where a film that grows is crowded and rough. Energies are electronic, with no zero-point energy unless they say so. The slab is Pt76, with its lowest 38 atoms held, in a cell of 1.29 nm² by 25 Å, with a dipole correction. Its k-mesh is 2×2 shifted for structures and 3×3 shifted for energies, which are extrapolated from a Gaussian smearing of 0.2 eV. Each energy had a search for lower electronic states. rev-vdW-DF2's also tested for a magnet, and the other methods have spin only where it found one. Wavenumbers are with the slab held still, so by the reduced mass the stretch of a bond to one of its atoms is too low, by up to about half where that atom is much the lighter. Reactants and products are each at their lowest found, and apart, from runs that aren't among those timed here. Atoms count as bonded within 1.22 times the sum of their covalent radii plus 0.1 Å, and hollows of different stacking aren't told apart.", "search": "The learned potential PET-MAD began 32 scans, and refined the lowest. Another learned potential climbed from 32 copies of the lowest tops. DFT tried 2 of the lowest paths, and a lower one may exist. Moves between sites and conformers are taken to be faster than the step. One calculator jumped between all these structures, which is the likely cause of any warning on its trajectory's energy.", "known_errors": ["Against 15 barriers of small molecules on Ru, Rh, Ir and NiAl, derived from measurements (three are those of functionals that match molecular beams, one of them RPBE), the mean absolute error was 0.41 eV (46% of the mean size) in rev-vdW-DF2, 0.50 (55%) in r²SCAN+rVV10, 0.35 (39%) in optB88-vdW and 0.16 (18%) in RPBE. On average rev-vdW-DF2 put the 7 from the gas 0.56 eV (77%) too low, the 5 splittings on the surface 0.29 eV (31%) too low and the 3 recombinations 0.28 eV (22%) too high. In rev-vdW-DF2, 29 differences between them of over 0.2 eV (0.87 on average) were 58% off, and 86% had the right sign. So rev-vdW-DF2 missed our pass mark (0.2 eV and 25%, with differences under 50% off and 85% right in sign). RPBE met it. Trends between faces are barely tested. No measured case had a halogen, a precursor or a large ligand, or was on Mo or a silicide.", "In all 26 whole reactions that were checked against tabulated enthalpies (of metal halides, carbonyls and RuO₄), all four methods put the way from the gaseous precursor to the film too far uphill, by a mean 1.6 to 1.9 eV a molecule (47% to 57% of the mean size). Their spread doesn't show this error, and how it's shared among the steps is unknown.", "A random 162 steps were searched again on PET-MAD alone, about three times as hard and from another seed. In rev-vdW-DF2 its top was over 0.1 eV lower (about 14% of a typical barrier) in 24, and that much higher in 11. Only 10 of the lower ones were converged saddles that lead to the products, and those were at most 0.5 eV lower.", "As a test of the program alone, VASP made r²SCAN+rVV10 single points on the same structures for 1099 steps of smaller fragments without spin. Its barriers differed from our DFT code's by a mean 0.004 eV (0.6% of their mean size), and by at most 0.03."], "outcome": "The top is a saddle that was converged on DFT's forces, with a negative curvature along its mode. DFT relaxations from its two sides gave the structures before and after it. Those could stop at 0.05 eV/Å, so either may be a shelf and no true minimum. It's the highest point of a path of several stages, not all of which DFT followed.", "top_above_the_reactants_eV": {"r²SCAN+rVV10": 1.43, "optB88-vdW": 1.3, "RPBE": 1.96}, "reaction_energy_eV": {"rev-vdW-DF2": 0.33, "r²SCAN+rVV10": 0.26, "optB88-vdW": 0.39, "RPBE": 0.94, "range": "0.68 eV, 142% of their mean size (0.13 eV without RPBE)", "signs": "agree"}, "rates": {"about": "By transition-state theory, at kT/h over the highest in free energy of the top and the two sides, with no tunnelling, diffusion or count of equivalent paths. Where two fragments meet, a constant is per site, and is to be multiplied by both coverages. The adsorbate's atoms vibrate harmonically on a rigid slab, with imaginary modes and those under 50 cm⁻¹ raised to that, which understates the entropy of what is loosely bound.", "°C": [200, 300, 400], "forward": {"rev-vdW-DF2_zero_point_change_to_the_top_eV": 0.0, "rev-vdW-DF2_prefactor_over_the_top_at_300_°C_per_s": "1.6e+11", "log10_rate_constant_per_s": {"rev-vdW-DF2": [-3.3, -0.8, 1.0], "r²SCAN+rVV10": [-3.9, -1.3, 0.5], "optB88-vdW": [-2.6, -0.2, 1.5], "RPBE": [-9.5, -6.0, -3.4], "range": [6.9, 5.8, 4.9], "range_without_RPBE": [1.3, 1.1, 1.0]}}, "backward": {"rev-vdW-DF2_zero_point_change_to_the_top_eV": -0.02, "rev-vdW-DF2_prefactor_over_the_top_at_300_°C_per_s": "7.6e+12", "log10_rate_constant_per_s": {"rev-vdW-DF2": [2.0, 4.0, 5.3], "r²SCAN+rVV10": [0.6, 2.8, 4.3], "optB88-vdW": [3.4, 5.1, 6.3], "RPBE": [2.2, 4.1, 5.4], "range": [2.8, 2.3, 2.0], "range_without_RPBE": [2.8, 2.3, 2.0]}}}, "in_rev-vdW-DF2": {"apart": {"Pt(MeCp)*": "Pt to 3 Pt", "O*": "O to 3 Pt", "Pt*": "Pt to 3 Pt", "cyclo[C(CH3)(O)CHCHCHCH]*": "O to 1 Pt; C to 1 Pt (×4)"}, "along_the_path": {"before": {"eV_against_the_top_on_the_structures_mesh": -0.91, "parting_Pt1–C7_Å": 2.12, "forming_C6–O15_Å": 1.46, "bonded": "Pt to 3 Pt; C to 1 Pt (×2); O to 2 Pt"}, "top": {"eV_against_the_top_on_the_structures_mesh": 0.0, "parting_Pt1–C7_Å": 2.89, "forming_C6–O15_Å": 1.45, "bonded": "Pt to 3 Pt; C to 1 Pt (×2); O to 2 Pt"}, "after": {"eV_against_the_top_on_the_structures_mesh": -0.05, "parting_Pt1–C7_Å": 3.63, "forming_C6–O15_Å": 1.47, "bonded": "Pt to 3 Pt; C to 1 Pt (×2); O to 2 Pt"}}, "at_the_top": {"bonds_to_the_slab_Å": {"Pt1–Pt(s)": [2.52, 2.56, 2.73], "C11–Pt(s)": [2.12], "C13–Pt(s)": [2.1], "O15–Pt(s)": [2.13, 2.22]}, "own_bonds_Å": {"C2–C6": 1.52, "C6–C7": 1.52, "C7–C9": 1.36, "C9–C11": 1.48, "C6–C13": 1.56, "C11–C13": 1.51, "C6–O15": 1.45}, "bader_charge_e": -0.36, "bader_charges_e": {"Pt1": -0.03, "C2": 0.03, "C6": 0.45, "C7": -0.07, "C9": -0.02, "C11": -0.04, "C13": -0.06, "O15": -0.86}, "work_function_eV": {"clean": 5.95, "with_it": 4.85}, "d_band_centre_of_the_bonded_atoms_when_clean_eV": -2.18, "largest_move_of_a_slab_atom_Å": 0.2, "wavenumbers_cm-1": "17i 68 88 96 137 138 183 226 250 276 301 398 435 479 585 617 633 718 747 790 832 879 902 907 952 979 1004 1031 1058 1125 1148 1216 1248 1306 1347 1426 1432 1502 2936 2961 2986 3010 3024 3060 3089", "structure_Å": "Pt1 0.00 0.00 1.92; C2 -1.39 -4.68 3.62; H3 -2.06 -4.57 4.49; H4 -1.60 -5.64 3.13; H5 -0.35 -4.67 3.96; C6 -1.62 -3.55 2.62; C7 -1.42 -2.16 3.21; H8 -0.56 -1.93 3.85; C9 -2.48 -1.35 2.95; H10 -2.60 -0.32 3.30; C11 -3.53 -2.05 2.19; H12 -4.56 -1.88 2.54; C13 -3.09 -3.50 2.10; H14 -3.75 -4.18 2.65; O15 -0.63 -3.71 1.58; Pt(s) 0.87 1.88 0.14; Pt(s) -1.51 0.35 -0.07; Pt(s) 1.36 -0.91 -0.05; Pt(s) -3.65 -1.40 0.18; Pt(s) -3.33 -4.16 0.12; Pt(s) -0.78 -5.32 0.07; Pt(s) -1.03 -2.45 -0.09"}}, "run_times": ["a search for a fragment's poses with the learned potential PET-MAD (90 atoms): 881 s on 16 vCPUs (Intel Xeon).", "a search for a step's saddles with the learned potential PET-MAD (91 atoms): 2,426 s on 16 vCPUs (AMD EPYC).", "rev-vdW-DF2 search for a saddle and its ends in our DFT code, with the learned potential PET-MAD choosing the steps (91 atoms): 1,513 s on 16 vCPUs (AMD EPYC).", "rev-vdW-DF2 relaxation of a slab in our DFT code (76 atoms): 85 s on 16 vCPUs (Intel Xeon).", "rev-vdW-DF2 single point on a slab in our DFT code, with a search for lower electronic states, 3 runs (76 to 91 atoms): 26 to 1,448 s each on 16 vCPUs (AMD EPYC, Intel Xeon).", "r²SCAN+rVV10 single point on a slab in our DFT code, with a search for lower electronic states, 2 runs (76 to 91 atoms): 201 to 919 s each on 16 vCPUs (AMD EPYC, Intel Xeon).", "optB88-vdW single point on a slab in our DFT code, with a search for lower electronic states, 2 runs (76 to 91 atoms): 95 to 106 s each on 16 vCPUs (AMD EPYC, Intel Xeon).", "RPBE single point on a slab in our DFT code, with a search for lower electronic states, 2 runs (76 to 91 atoms): 69 to 88 s each on 16 vCPUs (AMD EPYC, Intel Xeon).", "searches for saddles and their ends with a learned potential, and not DFT (91 atoms): 14 s on one shared H100.", "rev-vdW-DF2 force constants of an adsorbate by finite differences in our DFT code, 3 runs (91 atoms): 883 to 987 s each on 16 vCPUs (AMD EPYC, Intel Xeon)."]}